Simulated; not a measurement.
{"series": "Knocking Si, kicked with any ligands of its own, off bare α-quartz SiO₂(0001), closed by siloxane bridges, along the normal, after a modification (1 in the cell, or 0.7 per nm²)", "what_changes": "the modifier, and with it the site", "about": "These values are gathered from the members' own records, and the series may have further members that aren't given here. A pair of members is compared in the methods that have both. The methods disagree on it if two put it in opposite orders, each by more than any stated margin, and it's otherwise too close to tell if one is within that margin. Signs are counted likewise. A percentage is null where the mean size is within the margin. Agreement between methods doesn't show that they're right.", "quantities": [{"quantity": "the least kick that takes it off, in eV", "methods_and_checks": ["Molecular dynamics in r²SCAN in VASP, on few k-points, with each threshold found to within 3%. Where surfaces are compared, each has one site, chosen for its few bonds to the host, and beside a foreign atom if any is. It needn't be the easiest site. A group's atoms all get the same velocity, and the threshold for a recoil of just one of them could be quite different. A sample was searched again in other functionals. Three thresholds in r²SCAN were checked against electron-beam damage. A threshold's largest part is the energy to free an atom, which was checked by 24 elements' cohesive energies, without zero-point or spin–orbit terms. In r²SCAN those are a mean of 0.36 eV (6%) off, and the differences between elements 0.51 eV (25%), of which 94% have the right sign. The three thresholds meet the marks that were set beforehand, and those differences miss theirs, of 20%. Neither check has a surface of this sort, so it's unchecked."], "members": [{"member": "added HCl: SiCl from atom 114, with 3 bonds to O", "note": "A weaker kick tears the group apart, so this doesn't show how strongly its leading atom is held. Its own record lists doubts.", "r²SCAN": 35.6}, {"member": "added HF: SiF from atom 118, with 3 bonds to O", "r²SCAN": 22.9}]}, {"quantity": "the frozen removal energy, in eV", "methods_and_checks": ["In VASP, on few k-points. The energy to take the kicked atoms far away with every atom frozen, theirs and the slab's, as single points on the r²SCAN structure. The slab and the free atoms are each neutral, and each the lowest that a few starting spins led to. The other methods start from r²SCAN's electronic states, and only rVV10 has long-range dispersion. Nothing relaxes, so it's more than a desorption energy. It can't be measured."], "members": [{"member": "added HCl: SiCl from atom 114, with 3 bonds to O", "note": "Its own record lists doubts.", "r²SCAN": 15.63, "r²SCAN+rVV10": 15.82, "PBEsol": 15.8, "RPBE": 14.26, "HSE06": 15.54}, {"member": "added HF: SiF from atom 118, with 3 bonds to O", "r²SCAN": 15.99, "r²SCAN+rVV10": 16.15, "PBEsol": 16.14, "RPBE": 14.6, "HSE06": 15.88}], "agreement": {"margin": 0.1, "all methods": {"on_each_member's_sign": {"agree": 2, "disagree": 0}, "on_each_pair's_order": {"agree": 1, "disagree": 0}}, "r²SCAN+rVV10 against r²SCAN": {"on_each_member's_sign": {"agree": 2, "disagree": 0}, "on_each_pair's_order": {"agree": 1, "disagree": 0}, "mean_difference": 0.175, "mean_absolute_difference_as_percent_of_the_mean_size": 1.1, "mean_absolute_difference_in_changes_between_members_as_percent_of_their_mean_size": 8.3}, "PBEsol against r²SCAN": {"on_each_member's_sign": {"agree": 2, "disagree": 0}, "on_each_pair's_order": {"agree": 1, "disagree": 0}, "mean_difference": 0.16, "mean_absolute_difference_as_percent_of_the_mean_size": 1.0, "mean_absolute_difference_in_changes_between_members_as_percent_of_their_mean_size": 5.6}, "RPBE against r²SCAN": {"on_each_member's_sign": {"agree": 2, "disagree": 0}, "on_each_pair's_order": {"agree": 1, "disagree": 0}, "mean_difference": -1.38, "mean_absolute_difference_as_percent_of_the_mean_size": 8.7, "mean_absolute_difference_in_changes_between_members_as_percent_of_their_mean_size": 5.6}, "HSE06 against r²SCAN": {"on_each_member's_sign": {"agree": 2, "disagree": 0}, "on_each_pair's_order": {"agree": 1, "disagree": 0}, "mean_difference": -0.1, "mean_absolute_difference_as_percent_of_the_mean_size": 0.6, "mean_absolute_difference_in_changes_between_members_as_percent_of_their_mean_size": 5.6}}}]}